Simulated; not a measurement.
{"formula": "Cs2RuO4", "space_group": "Pnma", "property": "dielectric response", "method": {"name": "r²SCAN finite displacements for the vibrations and the Born charges, by forces and Berry phases, and HSE06 perturbation theory for the electronic permittivity, at 0 K, in its magnetic order and averaged over that order's domains", "program": "dft", "known_error": "In our tests of this method on magnetic insulators in which HSE06 gave a value, most of them with a U, the electronic permittivity was typically 5% from the measured one (12 crystals, whose mean errors reached 10%), and the static one typically 7% (15, many measured at room temperature, whose mean errors reached 21%), but no tested crystal had a moment on a 4d or 5d metal."}, "notes": ["Perturbation theory here doesn't take r²SCAN with spin, so the electronic permittivity is HSE06's, on the same structure.", "The indices and the reflectance, at normal incidence, hold well below the gap and above the vibrations, and the polarisability is by Clausius and Mossotti's relation. A single permittivity is a mean over directions, and the single index and the reflectance follow from the mean electronic permittivity. The principal indices are listed lowest first, and the birefringence is their spread.", "Tensors have x along a and y in the plane of a and b, and a Born tensor is that of the atom at its site's listed position, with a row for each direction of the field. An element's sites are numbered in the structure's order.", "The listed frequencies are harmonic, at Γ and transverse, with each degenerate set given once. Stability away from Γ wasn't calculated.", "The remaining notes are on the crystal's structure and ground state.", "r²SCAN can choose the wrong magnetic order, or give one to a crystal that really has none."], "caution": "Some of these results are doubtful; see the notes after them.", "values": {"static_permittivity": null, "electronic_permittivity": 2.88, "ionic_permittivity": null, "refractive_index": 1.7, "principal_refractive_indices": [1.685, 1.701, 1.705], "birefringence": 0.02, "reflectance_below_the_gap": 0.067, "electronic_polarisability_Å3_per_formula_unit": 14.6, "static_permittivity_tensor": null, "electronic_permittivity_tensor": [[2.89, 0, 0], [0, 2.91, 0], [0, 0, 2.84]], "born_charges_e": [{"site": "Cs1", "mean": 1.47, "tensor": [[1.38, 0, 0.01], [0, 1.46, 0], [0, 0, 1.56]]}, {"site": "Cs2", "mean": 1.35, "tensor": [[1.51, 0, -0.05], [0, 1.34, 0], [0.02, 0, 1.19]]}, {"site": "Ru", "mean": 3.19, "tensor": [[3.29, 0, -0.07], [0, 3.26, 0], [0.06, 0, 3.02]]}, {"site": "O1", "mean": -1.52, "tensor": [[-1.14, 0, -0.42], [0, -1.04, 0], [-0.48, 0, -2.37]]}, {"site": "O2", "mean": -1.45, "tensor": [[-2.68, 0, 0.03], [0, -0.81, 0], [0, 0, -0.87]]}, {"site": "O3", "mean": -1.52, "tensor": [[-1.18, -0.41, 0.28], [-0.51, -2.11, 0.62], [0.2, 0.58, -1.26]]}], "infrared_active_frequencies_cm-1": [35, 45, 54, 57, 62, 63, 64, 79, 82, 85, 86, 88, 92, 94, 103, 105, 213, 215, 233, 240, 246, 253, 256, 273, 765, 769, 781, 792, 804, 844, 846], "permittivity_that_each_adds": null, "other_optical_frequencies_cm-1": [28, 28, 35, 38, 40, 46, 46, 48, 51, 51, 53, 55, 61, 68, 69, 74, 75, 78, 83, 85, 87, 91, 91, 91, 97, 101, 103, 104, 108, 213, 223, 224, 225, 234, 249, 254, 257, 257, 261, 262, 268, 760, 767, 769, 769, 770, 787, 801, 844, 846], "highest_polar_longitudinal_frequency_cm-1": 847}, "structure": {"cell": {"a": 8.529, "b": 6.462, "c": 11.503}, "sites": [["Cs", "4c", 0.0105, 0.25, 0.2033], ["Cs", "4c", 0.3351, 0.25, 0.914], ["Ru", "4c", 0.2749, 0.25, 0.5787], ["O", "4c", 0.2029, 0.25, 0.4334], ["O", "4c", 0.4815, 0.25, 0.5826], ["O", "8d", 0.1986, 0.0261, 0.6477]], "relaxed_in": "r²SCAN", "starting_structure": "a calculated one from the Materials Project"}, "ground_state": {"method": "r²SCAN", "program": "dft", "energy_above_hull_meV_per_atom": 0, "magnetic_order": "antiferromagnetic"}, "notes_on_the_results": {"notes": ["The static permittivity is too unsure to count as a result. A polar vibration, at 54 cm⁻¹, is too near zero to tell whether the crystal would distort, since for such a vibration a real frequency under 60 cm⁻¹ can't be told from an imaginary one. As calculated, the static permittivity would be 7.23 along a, 10.5 along b and 8.70 along c, with a mean of 8.81. The polar vibrations' mean frequency, weighted by what each adds and taken over inverse squares, is only roughly 77 cm⁻¹. That leaves out those under 45 cm⁻¹, which together add only 0.10.", "The lowest optical vibration's kinetic energy is 67% Cs, 21% O and 12% Ru, and the highest one's 100% O.", "Where the gap without exact exchange is narrow or closed, as it is here, HSE06's electronic permittivity can be far off.", "The structure's symmetry forbids piezoelectricity.", "For comparison, the crystal was relaxed again and calculated wholly in PBEsol, with a U of 3.5 eV on Ru. Its volume there is 2.9% smaller. Its gap on the k-mesh is then 1.28 eV. That gives a mean electronic permittivity of 3.28 and a static one of 10.8, with the lowest vibration at 18 cm⁻¹. That relaxation, and any run in PBEsol with phonons or Berry phases, count in this record's times, but not in its values.", "The remaining notes are on the crystal's structure and ground state.", "Without a U, the gap in r²SCAN of a compound with moments on an open d shell can be several times too narrow.", "The ground state leaves out spin–orbit coupling, which is strong on Ru, and can change or remove the moments, and with them the order and any gap."]}, "run_times": {"this_property": ["r²SCAN finite-difference Γ-point phonons with their ground state (56 atoms, 24 k-points, spin-polarised): 27 min on 16 vCPUs (AMD EPYC 9R45).", "r²SCAN single point with Berry-phase polarisation, 34 runs (56 atoms, 60 k-points, spin-polarised): 97 s to 8.9 min each on 16 vCPUs, summing to 2.4 h.", "r²SCAN single point with Berry-phase polarisation, 9 runs (56 atoms, 60 k-points, spin-polarised): 10 s each on one H100 GPU, summing to 91 s.", "HSE06 single point (56 atoms, 8 k-points, spin-polarised): 3.1 min on 16 vCPUs (Intel Xeon).", "HSE06 DFPT permittivity and Born charges with their ground state (56 atoms, 8 k-points, further k-points of its own for the field's response, spin-polarised): 33 min on 32 vCPUs (AMD EPYC).", "PBEsol+U single point, 3 runs (56 atoms, spin-polarised): from 14 s (12 k-points) to 38 s (36 k-points) on 16 vCPUs (AMD EPYC), summing to 74 s.", "PBEsol+U search for the lowest filling of the orbitals (56 atoms, 2 k-points, spin-polarised, light settings): 40 s on 4 vCPUs (AMD EPYC).", "PBEsol+U relaxation (56 atoms, 12 k-points, spin-polarised, 8 steps): 63 s on 16 vCPUs (AMD EPYC).", "PBEsol+U single point with band energies, 2 runs (56 atoms, 36 k-points, spin-polarised): 1.7 min (bands at 39 k-points) and 1.8 min (bands at 58 k-points) on 16 vCPUs (AMD EPYC).", "PBEsol+U DFPT Γ-point phonons, permittivity and Born charges with their ground state (56 atoms, 24 k-points, further k-points of its own for the field's response, spin-polarised): 26 min on 16 vCPUs (Intel Xeon).", "Together these used 72 vCPU-hours and 91 s of an H100."]}}